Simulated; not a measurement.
{"formula": "Rb3CeF6", "space_group": "Fm-3m", "property": "orbital make-up of the electronic states", "method": {"name": "r²SCAN+U (U = 1 eV on Ce), with Löwdin's projections of the states", "program": "dft", "known_error": "We haven't tested it with a U on an f shell, and without a U another choice of orbitals often changes a share by 10 to 60% of itself, and typically moves a centre by 0.1 eV, or by 0.3 for an early metal's d and 0.7 for a metal's p."}, "notes": ["The DFT code projects the states on free atoms' orbitals, made orthogonal by Löwdin's method, and our own script averages over energy, so counts and shares are approximate.", "A shell's centre is the mean energy of the middle 80% of its filled states, over all its element's atoms, and its marks are the means around their 10% and 90% points. Its count includes its share of the bonds, so a formally empty shell has one too.", "What a shell has below the lowest energy that is counted, as in the 2s bands of N, O and F, is left out, so its count can be short.", "Energies are from the valence-band top, and states are counted down to −12 eV, or −17 for Rb 4p. A shell may have gaps between its marks, so its centre is a mean and needn't be a level. Weight in a distant band can pull a mark far out, and the centre too.", "The U lowers the filled states of the shell that it acts on and raises the empty ones, so these figures depend on its size.", "The shares of the highest filled and the lowest empty state are means over any states that are degenerate with them. Those within 0.3 eV can differ, since a flatter band nearby can outweigh that state.", "The d shell of Ce is wide enough to take in part of the neighbours' states, so its weight in the filled states can be too high.", "These states are calculated without spin–orbit coupling, which would split Ce 4f and Rb 4p.", "The remaining notes are on the crystal's structure and ground state.", "A real form can lie above another if it is made at high pressure or temperature. DFT can also misrank two forms, as r²SCAN puts rutile above anatase, and hcp Co above bcc.", "In our tests on UO₂, CeO₂ and CeF₃, the gap in r²SCAN+U was about 1 to 3 eV too narrow (against the measured gaps in Chen and Kaltsoyannis, J. Phys. Chem. C 126, 11426, 2022; Lukens et al., Chemical Science, 2023; and Itoh et al., Journal of Luminescence, 2009).", "r²SCAN+U can choose the wrong magnetic order, or give one to a crystal that really has none."], "caution": "Some of these results are doubtful; see the notes after them.", "structure": {"cell": {"a": 9.819}, "sites": [["Rb", "4a", 0, 0, 0], ["Rb", "8c", 0.25, 0.25, 0.25], ["Ce", "4b", 0.5, 0.5, 0.5], ["F", "24e", 0.2679, 0, 0]], "relaxed_in": "r²SCAN+U (U = 1 eV on Ce)", "starting_structure": "a calculated one from the Materials Project"}, "values": {"filled_shells": {"Rb 4p": {"electrons_per_atom": 6.0, "centre_eV": -12.46, "lower_mark_eV": -13.1, "upper_mark_eV": -11.0}, "Ce 5d": {"electrons_per_atom": 1.0, "centre_eV": -6.14, "lower_mark_eV": -6.4, "upper_mark_eV": -6.0}, "Ce 4f": {"electrons_per_atom": 1.2, "centre_eV": -0.57, "lower_mark_eV": -5.3, "upper_mark_eV": 0.0}, "F 2p": {"electrons_per_atom": 5.6, "centre_eV": -5.58, "lower_mark_eV": -6.2, "upper_mark_eV": -5.0}}, "shares_within_0.3_eV_of_the_valence_band_top_percent": {"Ce 4f": 100}, "shares_within_0.3_eV_of_the_conduction_band_bottom_percent": {"F 2p": 1, "the rest": 99}, "shares_of_the_highest_filled_state_percent": {"Ce 4f": 100}, "shares_of_the_lowest_empty_state_percent": {"the rest": 100}, "other_spins_edge_below_the_valence_band_top_eV": 4.75, "other_spins_edge_above_the_conduction_band_bottom_eV": 0.02, "top_and_bottom_have_opposite_spins": false}, "ground_state": {"method": "r²SCAN+U", "program": "dft", "energy_above_hull_meV_per_atom": 106, "magnetic_order": "ferromagnetic", "kind_of_order_is_decided_in_this_method": false}, "notes_on_the_results": {"notes": ["The highest energy at which Rb 4p holds most of the states is −10.95 eV, and the next band begins 4.45 eV above that.", "The rest of the states lies in shells that aren't named, such as most elements' outer s, or in no orbital, as between the atoms. At the conduction-band bottom it is so large that the named shells are a poor description. Most metals' empty p shells aren't projected on, so their neighbours' counts and shares take in part of that weight.", "The remaining notes are on the crystal's structure and ground state.", "Another structure of this formula, one from Alexandria in space group P2_1/c, lies 80 meV per atom below the crystal.", "The magnetic order is undecided, since the lowest states are too close to rank with confidence.", "The electrons with a U may settle in several states, and this is the lowest that a search found in this cell."]}, "run_times": {"this_property": ["r²SCAN+U single point with density of states (10 atoms, 5×5×5 k-mesh, 10×10×10 k-mesh for the density of states, spin-polarised): 17 s on 16 vCPUs (AMD EPYC)."]}}